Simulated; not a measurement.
{"formula": "MnCu6Zn2", "space_group": "C2/m", "property": "orbital make-up of the electronic states", "method": {"name": "r²SCAN, with Löwdin's projections of the states", "program": "our DFT code", "known_error": "In our tests on 61 crystals, our DFT code and VASP agreed within 0.05 eV on a centre and 1 point on a share nine times in ten, but another choice of orbitals often changes a share by 10 to 60% of itself, and typically moves a centre by 0.1 eV, or by 0.3 for an early metal's d and 0.7 for a metal's p."}, "notes": ["Our DFT code projects the states on free atoms' orbitals, made orthogonal by Löwdin's method, and our own script averages over energy, so counts and shares are approximate.", "A shell's centre is the mean energy of the middle 80% of its filled states, over all its element's atoms, and its marks are the means around their 10% and 90% points. Its count includes its share of the bonds, so a formally empty shell has one too.", "In our tests against measurement (in arXiv:1505.05245 and arXiv:2007.11150), r²SCAN put the d states of Zn and Cd 1.6 to 3.2 eV too high.", "Energies are from the Fermi level, and states are counted down to −12 eV, or −17 for Zn 3d. A shell may have gaps between its marks, so its centre is a mean and needn't be a level. Weight in a distant band can pull a mark far out, and the centre too.", "Densities of states are of both spins, and are converged to about 5%, except beside narrow peaks and in dips. Those at the Fermi level are averaged over about 0.1 eV, so beside a steep edge they take in its tail.", "The remaining notes are on the crystal's structure and ground state.", "r²SCAN can give a metal moments that are too large, or that the real one lacks, and can choose the wrong order."], "caution": "Some of these results are doubtful; see the notes after them.", "values": {"filled_shells": {"Mn 3d": {"electrons_per_atom": 5.7, "centre_eV": -3.23, "lower_mark_eV": -5.0, "upper_mark_eV": -1.4}, "Cu 3d": {"electrons_per_atom": 9.8, "centre_eV": -3.24, "lower_mark_eV": -4.5, "upper_mark_eV": -2.1}, "Zn 3d": {"electrons_per_atom": 10.0, "centre_eV": -7.7, "lower_mark_eV": -7.9, "upper_mark_eV": -7.1}}, "states_at_the_fermi_level_per_eV_per_atom": 0.29, "mean_states_per_eV_per_atom_in_ranges_from_the_fermi_level": {"−1.5 to 0 eV": 0.36, "−0.3 to 0 eV": 0.31, "0 to 0.3 eV": 0.28, "0 to 1.5 eV": 0.36}, "shares_at_the_fermi_level_percent": {"Cu 3d": 20, "Mn 3d": 16, "Zn 3d": 1, "the rest": 64}, "states_at_the_fermi_level_per_eV_per_atom_of_its_element": {"Mn 3d": 0.4, "Cu 3d": 0.084, "Zn 3d": 0.007}}, "structure": {"cell": {"a": 8.157, "b": 3.633, "c": 7.812, "beta": 107.85}, "sites": [["Mn", "2a", 0, 0, 0], ["Cu", "4i", 0.0052, 0, 0.3385], ["Cu", "4i", 0.3364, 0, 0.4447], ["Cu", "4i", 0.3362, 0, 0.1138], ["Zn", "4i", 0.3246, 0, 0.7686]], "relaxed_in": "r²SCAN", "starting_structure": "a calculated one from the Alexandria database"}, "ground_state": {"method": "r²SCAN", "program": "our DFT code", "energy_above_hull_meV_per_atom": 24, "magnetic_order": "antiferromagnetic"}, "notes_on_the_results": {"notes": ["Within 1.5 eV of the Fermi level the density of states, per eV and atom and averaged over about 0.1 eV, is highest (0.48) at the lower end of that range. Within 1.5 eV of the Fermi level it is lowest (0.27) at +0.40 eV.", "The rest of the states lies in shells that aren't named, such as most elements' outer s, or in no orbital, as between the atoms. At the Fermi level it is so large that the named shells are a poor description. Most metals' empty p shells aren't projected on, so their neighbours' counts and shares take in part of that weight."]}, "run_times": {"this_property": ["Our DFT code, r²SCAN single point with density of states (18 atoms, 11×11×11 k-mesh, 20×20×20 k-mesh for the density of states, spin-polarised): 14 min on 16 vCPUs (Intel Xeon)."]}}